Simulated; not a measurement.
{"what": "The least recoil energy that knocks Cl off a surface, as in sputtering and in the ion step of plasma atomic layer etching", "surface": "a rearranged form of amorphous Si₃N₄ with NH₂ and NH, then modified (added HCl: 4 in the cell, or 3.4 per nm²)", "kick": "It's given to the Cl atom, along the outward normal.", "series": "Other records change the material, its ending, the modifier, its coverage, the kicked atoms or the angle.", "method": "Born–Oppenheimer molecular dynamics in plane-wave PAW DFT, with r²SCAN in VASP, a cutoff of 400 eV and no dipole correction. It has Γ alone, Gaussian smearing of 0.08 eV, whose free energy it follows, and the PAW files Cl, H, N and Si.", "search": "The kicked atoms are given one common velocity, and the rest start still, at 0 K. Velocity Verlet moves them on VASP's forces, with no thermostat and a time step that keeps each move under about 0.1 Å. As bonds stretch, the electrons are solved again from spin-polarised starts, and a lower state is taken. A trial near the threshold then goes back to about where that state became the lower. The energy that it still gains is added to the outward motion of the kicked atoms and their ligands. A trial ends once the leading atom has turned back, or has come clear, with whatever it carries, by 2.5 Å more than the covalent radii's sum and at least 4 Å, or by 0.8 Å less once it's over the whole slab and pulled by under 0.2 eV/Å. One that does neither in 1.6 ps or 700 steps, or that nears the slab's next image, counts as not leaving. One that is clear counts as leaving if it has energy to spare. That is its kinetic energy along the normal, less the binding that remains and the numerical drift of the total energy, of which a hot molecule, or one with atoms that weren't kicked, is charged only its rise's share. The binding comes from the slab and the fragment calculated apart, each neutral and as it stands. Kicks are tried until one that takes it off and one that doesn't lie within 6%. That assumes that a stronger kick never does less, which can fail where the atom runs into others or can take them with it. Where that seemed likely, a weaker kick was tried too.", "limits": "This is one site and one direction, and counts only the first flight. What leaves is taken to be neutral, and the electrons stay in their lowest state that was found. Their total spin is free to change, which a real flight may be too quick for, and would then cost more. There are no vibrations, which would spread the threshold, and no spin–orbit coupling, which would lower it for a heavy open-shell atom. It isn't the ion energy at which sputtering begins, since an ion passes on only part of its energy, and that has to be turned outwards.", "check_against_measurements": "Three thresholds in r²SCAN were checked against electron-beam damage. A threshold's largest part is the energy to free an atom, which was checked by 24 elements' cohesive energies, without zero-point or spin–orbit terms. In r²SCAN those are a mean of 0.36 eV (6%) off, and the differences between elements 0.51 eV (25%), of which 94% have the right sign. The three thresholds meet the marks that were set beforehand, and those differences miss theirs, of 20%. Neither check has a surface of this sort, so it's unchecked.", "slab": "Cl₄H₃₂N₄₆Si₃₁, over 116 Å². The slab was cut from a glass that learned NEP potentials quenched from the melt, and that r²SCAN+rVV10 relaxed to zero stress. Its lower part is held, and the cut bonds there are capped with H. The learned PET-MAD-S 1.6 annealed both the glass and the slab's top, and r²SCAN+rVV10 then chose among several forms. This is one patch of 1.2 nm² of one glass, whose sites differ from each other and from other patches'. Its top has tetrahedra that share an edge, which may be unusually reactive. All that, and any count in its name, describes the surface as it was first made. A further search with nothing added, on learned potentials and then in DFT, found a rearranged form, which is the start here. Its energy against the first, in eV a cell, is -0.89 in r²SCAN+rVV10, -1.07 in RPBE and -0.80 in rev-vdW-DF2. Back bonds broken: 3 Si–N. New ones: 2 Si–N. It has 2 more NH and 1 fewer NH₂. Pairs of tetrahedra that share an edge, which may be unusually reactive: 6, against 5 at first. A real surface needn't have this form. The modified layer is the lowest, in r²SCAN+rVV10 in our DFT code, of those that learned potentials proposed after 5,810 trial structures. A plasma leaves a layer that is less ordered, and often thicker. Its lattice is r²SCAN+rVV10's, from our DFT code. Its free atoms were relaxed in r²SCAN in VASP, to a largest force of 0.03 eV/Å.", "threshold_in_r²SCAN": {"eV": 5.44, "between_eV": [5.374, 5.67], "found": "where the spare energy vanishes, by interpolation", "the_Cl_leaves_just_above_it_as": "Cl", "ratio_to_the_frozen_removal_energy": 1.03}, "the_kicked_atoms": {"about": "In r²SCAN, before the kick. Bonds are judged by distance, up to 1.25 times the covalent radii's sum, but none is counted between a compound's cations, and only one for an H on a non-metal. Bader's charges scatter by about 0.1 e between like atoms.", "kicked_mass_Da": 35.5, "depth_of_the_Cl_under_the_highest_atom_Å": 1.36, "bonds_to_the_rest_Å": "none", "nearest_contact": "Cl–H, at 2.06 Å. With no bond by that rule, it may still be held by its charge or by hydrogen bonds.", "Bader_charges_e": {"the_kicked_Cl": -0.79}, "the_slab's_gap_on_these_k_points_eV": 4.45}, "frozen_removal_energy": {"about": "The energy to take the kicked atoms far away with every atom frozen, theirs and the slab's, as single points on the r²SCAN structure. The slab and the free atoms are each neutral, and each the lowest that a few starting spins led to. The other methods start from r²SCAN's electronic states, and only rVV10 has long-range dispersion. Nothing relaxes, so it's more than a desorption energy.", "eV": {"r²SCAN": 5.31, "r²SCAN+rVV10": 5.39, "PBEsol": 5.34, "RPBE": 4.89, "HSE06": 5.26}, "the_methods": "agree that it costs energy", "spread_eV": 0.5, "spread_%_of_r²SCAN's": 9.4, "moments_in_r²SCAN_μB": {"free Cl": 1, "the slab that is left": 1.0}}, "trials_in_r²SCAN": [{"kick_eV": 2.687, "outcome": "Cl comes clear, but would fall back", "after_fs": 121, "steps_calculated": 81, "highest_rise_Å": 3.39, "kinetic_energy_along_the_normal_eV": 0.53, "binding_that_remains_eV": 3.32, "spare_eV": -2.81, "drift_of_the_total_energy_%_of_the_kick": 0.6}, {"kick_eV": 5.374, "outcome": "Cl comes clear, but would fall back", "after_fs": 67, "steps_calculated": 45, "highest_rise_Å": 3.27, "kinetic_energy_along_the_normal_eV": 3.34, "binding_that_remains_eV": 3.34, "spare_eV": -0.07, "drift_of_the_total_energy_%_of_the_kick": 1.1}, {"kick_eV": 5.67, "outcome": "Cl leaves", "after_fs": 66, "steps_calculated": 44, "highest_rise_Å": 3.3, "kinetic_energy_along_the_normal_eV": 3.62, "binding_that_remains_eV": 3.33, "spare_eV": 0.23, "drift_of_the_total_energy_%_of_the_kick": 1.1}, {"kick_eV": 7.731, "outcome": "Cl leaves", "after_fs": 54, "steps_calculated": 37, "highest_rise_Å": 3.27, "kinetic_energy_along_the_normal_eV": 5.72, "binding_that_remains_eV": 3.33, "spare_eV": 2.3, "drift_of_the_total_energy_%_of_the_kick": 1.1}], "the_slowest_flight_that_left": {"about": "In r²SCAN, after the kick of 5.67 eV. The rise, the kinetic energy and the pull are along the normal, for the centre of mass of the kicked atoms with any ligands that hung on them, less any that have broken away. Their moment is that within the PAW spheres, which hold only part of it.", "columns": ["fs", "rise_Å", "kinetic_energy_eV", "the_cell's_potential_energy_eV", "pull_back_eV_per_Å", "moment_μB"], "rows": [[10.3, 0.57, 5.47, 0.2, 0.57, 0.0], [19.3, 1.05, 5.15, 0.51, 0.71, 0.0], [28.3, 1.52, 4.81, 0.85, 0.75, 0.0], [38.8, 2.05, 4.42, 1.23, 0.72, 0.0], [49.3, 2.55, 4.07, 1.58, 0.66, 0.0], [59.8, 3.04, 3.77, 1.87, 0.59, 0.0]], "hardest_pull_eV_per_Å": 0.75, "at_a_rise_of_Å": 1.52, "as_Cl_comes_clear": {"angle_from_the_normal_deg": 4, "kinetic_energy_of_its_sideways_motion_eV": 0.02, "kinetic_energy_of_the_slab_eV": 0.07, "largest_move_of_an_atom_of_the_slab_Å": 0.42}}, "least_energy_of_a_particle_that_could_give_the_kick": {"about": "By the kinematics of one elastic head-on collision, from the r²SCAN threshold. They hold only for one direct hit from behind the atom, as by an electron that has crossed a thin foil, and aren't thresholds for a plasma's ions.", "an_ion_eV": {"He": 14.9, "Ne": 5.89, "Ar": 5.46, "Kr": 6.51, "Xe": 8.13}, "an_electron_keV": 81.4}, "tests_of_the_method": {"The frozen removal energy in r²SCAN on a shifted 2×2 mesh": {"eV": 5.43, "difference_eV": 0.12, "difference_%": 2.3}, "The frozen removal energy in r²SCAN with harder or semicore PAW files at 600 eV": {"eV": 5.37, "difference_eV": 0.06, "difference_%": 1.1}}, "structure": {"about": "In Å, with atoms counted from 0.", "cell": [[10.728, 0.0, 0.0], [0.593, 10.854, 0.0], [0.0, 0.0, 24.0]], "symbols": ["Si", "N", "Si", "N", "N", "N", "N", "Si", "N", "Si", "Si", "N", "N", "Si", "N", "Si", "N", "Si", "Si", "Si", "N", "N", "Si", "N", "N", "N", "H", "H", "H", "H", "H", "H", "H", "H", "H", "H", "H", "H", "H", "N", "Si", "Si", "N", "Si", "N", "Si", "N", "N", "Si", "N", "N", "N", "Si", "Si", "N", "Si", "N", "N", "Si", "Si", "Si", "Si", "Si", "Si", "N", "N", "N", "N", "N", "N", "N", "H", "N", "N", "H", "N", "H", "H", "Cl", "H", "H", "Cl", "H", "H", "Si", "Si", "N", "N", "N", "Si", "Si", "Si", "Si", "N", "N", "N", "N", "H", "N", "H", "N", "N", "H", "H", "H", "Cl", "H", "Cl", "H", "H", "H", "H", "H"], "positions": [[1.007, 4.578, 2.898], [3.734, 6.919, 3.282], [5.192, 1.868, 3.478], [8.811, 6.255, 3.483], [3.711, 2.662, 3.536], [5.474, 0.144, 3.553], [0.959, 6.191, 3.706], [7.428, 7.49, 3.714], [8.138, 0.096, 3.828], [2.231, 7.385, 3.867], [4.791, 5.75, 3.882], [10.335, 8.554, 4.019], [1.193, 3.546, 4.276], [10.277, 6.88, 4.401], [3.258, 10.443, 4.433], [10.619, 2.415, 4.501], [6.178, 6.616, 4.522], [6.696, 0.455, 4.708], [2.89, 3.427, 4.774], [9.291, 9.658, 4.783], [6.376, 2.136, 4.84], [7.897, 8.588, 4.904], [8.696, 4.95, 4.914], [9.094, 3.269, 4.985], [3.942, 4.813, 5.137], [2.371, 7.853, 5.543], [3.997, 7.335, 2.398], [3.483, 2.948, 2.589], [6.258, 10.457, 2.727], [11.187, 8.916, 3.608], [8.732, 0.884, 3.606], [2.967, 10.382, 3.474], [10.494, 4.26, 2.169], [2.188, 4.547, 2.0], [5.754, 2.33, 2.18], [6.981, 8.052, 2.418], [1.956, 8.568, 3.009], [5.228, 4.858, 2.786], [10.335, 1.802, 3.178], [0.391, 1.19, 5.483], [2.055, 0.783, 5.514], [3.3, 9.305, 5.757], [9.865, 5.913, 5.782], [7.567, 2.96, 5.808], [7.295, 4.695, 5.948], [6.702, 8.967, 6.153], [4.933, 8.927, 6.288], [3.005, 2.159, 5.928], [6.468, 6.205, 6.227], [9.85, 10.224, 6.464], [7.202, 10.632, 6.305], [2.336, 10.412, 6.737], [10.803, 0.119, 6.814], [1.976, 7.0, 7.161], [7.14, 7.6, 7.155], [8.551, 11.108, 7.283], [8.212, 2.005, 7.158], [0.849, 9.076, 9.423], [3.689, 2.23, 7.507], [4.719, 7.959, 7.752], [4.718, 10.688, 9.252], [9.602, 2.512, 8.182], [7.98, -1.098, 10.137], [7.801, 7.151, 8.705], [5.267, 9.065, 9.022], [7.496, -0.009, 8.925], [10.653, 1.09, 8.274], [8.728, 5.746, 8.41], [2.413, -0.19, 9.442], [8.854, 2.835, 9.699], [2.326, 2.51, 8.532], [7.038, 0.834, 9.27], [9.205, -0.256, 11.02], [8.942, 8.312, 9.299], [9.201, 0.727, 10.745], [4.499, 0.824, 7.945], [5.25, 0.521, 7.315], [5.609, 8.575, 9.848], [6.767, -1.669, 11.735], [8.503, 4.947, 8.998], [9.186, -0.349, 12.03], [5.43, 11.574, 10.97], [10.595, -1.08, 10.074], [7.849, 2.892, 9.816], [4.023, 5.0, 6.854], [10.099, 5.576, 7.425], [10.65, 3.931, 7.816], [4.69, 3.599, 7.545], [3.026, 7.933, 8.171], [10.569, 7.729, 9.309], [1.579, 4.059, 8.308], [2.529, 9.014, 9.439], [1.405, 1.218, 9.231], [11.138, 6.883, 7.909], [10.752, 6.756, 10.754], [0.958, 1.85, 10.796], [1.675, 4.63, 10.026], [9.353, 3.273, 10.463], [6.652, 6.753, 9.886], [6.834, 6.97, 10.857], [2.389, 5.267, 7.331], [5.039, 6.297, 7.215], [9.895, 6.402, 11.167], [2.699, 4.722, 10.294], [1.311, 3.844, 10.591], [2.53, -2.683, 11.263], [4.968, 3.791, 8.527], [4.693, 4.378, 10.666], [1.119, 5.487, 10.294], [1.796, 1.904, 11.381], [0.293, 1.279, 11.31], [11.311, 7.208, 11.476], [6.011, 5.953, 9.84]], "held_atoms": [0, 1, 2, 3, 4, 5, 6, 7, 8, 9, 10, 11, 12, 13, 14, 15, 16, 17, 18, 19, 20, 21, 22, 23, 24, 25, 26, 27, 28, 29, 30, 31, 32, 33, 34, 35, 36, 37, 38], "kicked_atoms": [107], "direction_of_the_kick": [0, 0, 1], "moves_of_over_0.2_Å_by_the_end_of_the_trial_at_5.67_eV": {"H 83": [0.13, -0.36, 0.17], "H 103": [-0.05, 0.11, 0.16], "H 106": [0.29, -0.07, -0.17], "Cl 107": [-0.11, 0.04, 3.31]}}, "notes_on_the_results": {"doubts": ["The Cl is an ion on the surface, by its Bader charge, and what leaves is taken to be neutral. Unless a proton moves, much of the threshold is the cost of moving an electron."]}, "run_times": ["r²SCAN relaxation in VASP (113 atoms): 369 s on 32 vCPUs (AMD EPYC).", "single point in VASP (r²SCAN), 10 runs (112 to 113 atoms): 44 to 226 s each on 32 vCPUs (AMD EPYC, Intel Xeon).", "single points of a free atom or molecule in VASP, in several spin states (r²SCAN), 2 runs (1 atoms): 31 to 45 s each on 16 vCPUs (AMD EPYC).", "a leg of a r²SCAN trajectory in VASP, 4 runs (113 atoms): 696 to 1,038 s each on 32 vCPUs (AMD EPYC).", "single points in VASP (r²SCAN, r²SCAN+rVV10, PBEsol, RPBE), 2 runs (112 to 113 atoms): 110 to 213 s each on 32 vCPUs (AMD EPYC).", "single points of a free atom or molecule in VASP, in several spin states (r²SCAN, r²SCAN+rVV10, PBEsol, RPBE) (1 atoms): 41 s on 16 vCPUs (AMD EPYC).", "r²SCAN single point in VASP, with Bader's charges by critic2 (113 atoms): 71 s on 32 vCPUs (AMD EPYC).", "single points in VASP (r²SCAN, HSE06), 2 runs (112 to 113 atoms): 315 to 374 s each on 32 vCPUs (AMD EPYC).", "single points of a free atom or molecule in VASP, in several spin states (r²SCAN, HSE06) (1 atoms): 42 s on 16 vCPUs (Intel Xeon)."]}